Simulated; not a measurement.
{"material": "V₃Pt on CdSe(0001)", "family": "metallic compounds on III–V and II–VI semiconductors", "design": {"semiconductor": "CdSe", "face": "(0001)", "contact": "V3Pt"}, "name": "V₃Pt on CdSe(0001)", "semiconductor": "CdSe", "semiconductor_face": "(0001)", "contact": "V3Pt", "contact_structure": "relaxed from COD 1538794", "contact_space_group": "Pm-3n", "spin": "none, so any magnetic order is left out", "terminating_element": null, "segregated_element": null, "method": "Periodic cells of alternating semiconductor and contact, each with two interfaces and its own orientation of the contact, which takes the strain. The learned potential PET-MAD chose each cell's endings and arrangement. Our DFT code then relaxed all but the semiconductor's middle in r²SCAN (PAW, 480 eV). A barrier joins r²SCAN's Fermi level to the bulk's HSE06 band edges through the electrostatic potential in that middle, with spin–orbit coupling in the valence edge. It is the named face's, and the interface energy is the mean of that face's and the opposite one's. The interface energy is against the bulk semiconductor and the strained contact, whose strain energy is the learned potential's, at the chemical potentials given, which are in the middle of any range that is left free, and against the pure element for any added atoms. That with no reservoir has each cell at the potentials that favour it least, of those that the two crystals allow. A relaxation has settled once its forces are under 0.12 eV/Å and the next step promises under 0.03 eV, or once they are under 0.35 eV/Å and two steps have gained under 0.03 eV.", "check_against_measurements": {"summary": "This method failed its comparison with measurements on such contacts. Against 47 published barriers of cleanly laid contacts on III–V crystals, nearly all pure metals and two on an antimony-covered face, it was 0.30 eV off (root mean square), and 0.19 eV too low on average. The difference between two contacts on one crystal was 0.22 eV off, which is worse than the 0.17 eV of predicting none, though the difference between two semiconductors under one metal did beat that. These compounds, the ordered alloys and interface energies are unchecked. So these values are this method's, and aren't known to be a real contact's.", "properties": {}}, "notes": ["with one cell, the barrier is that of the arrangement found, and another search could give a different one", "on this polar face the barrier is rough, as the potential's slope in the semiconductor's middle is followed in a straight line to the face", "every interface is clean and at 0 K; the search lets the outer 3 to 4 Å of each crystal mix, which for a reactive metal can take up most or all of the contact, as that may be only 11 Å thick", "the search is short and can miss the lowest arrangement, and the barriers have no image lowering or band bending", "the k-mesh is shifted to leave out the zone's centre, so states at a band's very edge aren't sampled; a negative barrier means that the Fermi level lies in the band, and its size is rough", "VASP supplied the band edges' small steps from the k-mesh to the true extrema, and the spin–orbit shift", "the search could add or remove outer atoms, so the element that meets the contact needn't be the one that usually ends this face", "the comparison with measurements above has no II–VI crystal; in a separate one, electron barriers on ZnS, ZnTe and CdTe were nearly 0.4 eV too low"], "caution": "Some of these results are doubtful; see the notes after them.", "electron_barrier_eV": -0.27, "hole_barrier_eV": 1.69, "hse06_band_gap_eV": 1.41, "interface_energy_J_per_m2": 1.03, "interface_energy_with_no_reservoir_J_per_m2": 1.66, "values_are": "means over the cells", "cells_without_a_result": 0, "barrier_standard_error_eV": 0.14, "barrier_standard_error_is": "from the 0.14 eV by which such a contact's cells usually scatter", "chemical_potentials_against_the_elements_eV": {"Cd": -0.76, "Se": -0.76, "V": -0.32, "Pt": -0.97}, "cells": [{"contact_face": "(111)", "contact_strains_percent": [-1.9, -1.9], "area_angstrom2": 114.5, "formula": "Cd48Pt24Se56V81", "electron_barrier_eV": -0.27, "hole_barrier_eV": 1.69, "interface_energy_J_per_m2": 1.03, "rough_electron_barrier_at_the_opposite_face_eV": 0.16, "depth_of_the_deepest_atom_whose_bonding_differs_from_the_bulks_angstrom": 3.8, "k_mesh": [4, 4, 1], "largest_force_eV_per_angstrom": 0.104, "relaxation_settled": true, "thickest_mixed_layer_angstrom": 0.0, "contact_atoms": 105, "contact_atoms_over_3.6_angstrom_from_the_semiconductors": 63, "structure_from_the_learned_potential": {"lattice_angstrom": [[-2.173, 11.292, 0.0], [-8.692, -7.528, 0.0], [-4.483, 2.328, 38.061]], "species": ["V", "V", "V", "V", "V", "V", "V", "V", "V", "Pt", "Pt", "Pt", "V", "V", "V", "V", "V", "V", "V", "V", "V", "Pt", "Pt", "Pt", "V", "V", "V", "V", "V", "V", "V", "V", "V", "Se", "Se", "Se", "Se", "Cd", "Se", "Se", "Cd", "Cd", "Cd", "Cd", "Cd", "Se", "Se", "Se", "Se", "Se", "Se", "Se", "Cd", "Cd", "Cd", "Cd", "Cd", "Cd", "Cd", "Se", "Se", "Se", "Se", "Se", "Se", "Se", "Cd", "Cd", "Cd", "Cd", "Cd", "Cd", "Cd", "Se", "Se", "Se", "Se", "Se", "Se", "Se", "Cd", "Cd", "Cd", "Cd", "Cd", "Cd", "Cd", "Se", "Se", "Se", "Se", "Se", "Se", "Se", "Cd", "Cd", "Cd", "Cd", "Cd", "Cd", "Cd", "Se", "Se", "Se", "Se", "Se", "Se", "Se", "Cd", "Cd", "Cd", "Cd", "Cd", "Cd", "Cd", "Se", "Se", "Se", "Se", "Se", "Se", "Se", "Cd", "Cd", "Cd", "Cd", "Cd", "Cd", "Cd", "Se", "Se", "Se", "Se", "Se", "Se", "Se", "Se", "V", "V", "V", "V", "V", "V", "V", "V", "V", "Pt", "Pt", "Pt", "V", "V", "V", "V", "V", "V", "V", "V", "V", "Pt", "Pt", "Pt", "V", "V", "V", "V", "V", "V", "V", "V", "V", "Pt", "Pt", "Pt", "V", "V", "V", "V", "V", "V", "V", "V", "V", "Pt", "Pt", "Pt", "V", "V", "V", "V", "V", "V", "V", "V", "V", "Pt", "Pt", "Pt", "V", "V", "V", "V", "V", "V", "V", "V", "V", "Pt", "Pt", "Pt"], "cartesian_positions_angstrom": [[-4.82, 8.914, -16.683], [-4.284, 6.127, -16.678], [-6.513, -4.578, -16.685], [-2.149, 7.992, -16.649], [-9.148, -3.662, -16.643], [-6.956, 2.603, -16.632], [-8.642, -6.404, -16.63], [-6.447, -0.098, -16.625], [-4.368, 1.698, -16.601], [-5.207, -2.352, -16.05], [-3.007, 3.91, -16.014], [-9.566, 2.661, -15.96], [-6.139, 6.716, -15.328], [-8.229, 4.801, -15.31], [-1.704, 6.071, -15.299], [-5.547, 3.973, -15.273], [-7.723, -2.275, -15.272], [-1.818, 1.646, -15.256], [-1.223, -1.034, -15.253], [-8.337, 0.436, -15.246], [-3.892, -0.189, -15.233], [-3.75, 7.571, -14.571], [-8.012, -4.862, -14.492], [-5.923, 1.4, -14.347], [-5.774, -3.89, -13.99], [-3.562, -2.148, -13.982], [-7.883, 2.907, -13.987], [-1.333, 4.146, -13.92], [-6.202, -1.091, -13.906], [-3.629, 2.497, -13.878], [-3.995, 5.104, -13.853], [-10.175, 1.117, -13.852], [-8.488, -7.314, -13.798], [-6.702, 5.262, -13.342], [-8.876, -1.185, -13.29], [-3.652, 9.823, -12.817], [-1.572, 1.782, -12.741], [-4.165, 0.259, -12.136], [-5.138, -2.483, -12.079], [-9.301, 2.757, -12.073], [-5.515, 3.105, -11.871], [-4.035, 7.003, -11.778], [-7.386, 0.748, -11.786], [-7.433, -4.46, -11.733], [-2.883, 4.281, -11.467], [-8.563, 0.045, -9.433], [-4.336, 0.029, -9.43], [-6.515, 3.709, -9.435], [-6.65, -3.889, -9.283], [-4.366, 7.564, -9.261], [-0.049, -0.023, -9.416], [-2.167, 3.809, -9.062], [-8.738, -5.224, -8.338], [-2.11, 6.4, -8.407], [-6.494, -1.295, -8.438], [-8.787, 2.543, -8.425], [-2.154, -1.145, -8.409], [-4.401, 2.482, -8.377], [-6.542, 6.203, -8.449], [-8.692, -5.018, -5.757], [-2.173, 6.273, -5.757], [-6.519, -1.255, -5.757], [-8.692, 2.509, -5.757], [-2.173, -1.255, -5.757], [-4.346, 2.509, -5.757], [-6.519, 6.273, -5.757], [-6.519, -3.764, -4.877], [-8.692, 0.0, -4.877], [-4.346, 0.0, -4.877], [-6.519, 3.764, -4.877], [0.0, 0.0, -4.877], [-2.173, 3.764, -4.877], [-4.346, 7.528, -4.877], [-6.519, -3.764, -2.212], [-8.692, 0.0, -2.212], [-4.346, 0.0, -2.212], [-6.519, 3.764, -2.212], [0.0, 0.0, -2.212], [-2.173, 3.764, -2.212], [-4.346, 7.528, -2.212], [-8.692, -5.018, -1.332], [-2.173, 6.273, -1.332], [-6.519, -1.255, -1.332], [-8.692, 2.509, -1.332], [-2.173, -1.255, -1.332], [-4.346, 2.509, -1.332], [-6.519, 6.273, -1.332], [-8.692, -5.018, 1.332], [-2.173, 6.273, 1.332], [-6.519, -1.255, 1.332], [-8.692, 2.509, 1.332], [-2.173, -1.255, 1.332], [-4.346, 2.509, 1.332], [-6.519, 6.273, 1.332], [-6.519, -3.764, 2.212], [-8.692, 0.0, 2.212], [-4.346, 0.0, 2.212], [-6.519, 3.764, 2.212], [0.0, 0.0, 2.212], [-2.173, 3.764, 2.212], [-4.346, 7.528, 2.212], [-6.519, -3.764, 4.877], [-8.692, 0.0, 4.877], [-4.346, 0.0, 4.877], [-6.519, 3.764, 4.877], [0.0, 0.0, 4.877], [-2.173, 3.764, 4.877], [-4.346, 7.528, 4.877], [-8.692, -5.018, 5.757], [-2.173, 6.273, 5.757], [-6.519, -1.255, 5.757], [-8.692, 2.509, 5.757], [-2.173, -1.255, 5.757], [-4.346, 2.509, 5.757], [-6.519, 6.273, 5.757], [-8.777, -5.288, 8.442], [-2.031, 6.345, 8.362], [-6.471, -1.322, 8.476], [-8.86, 2.67, 8.456], [-2.071, -1.258, 8.517], [-4.34, 2.469, 8.41], [-6.614, 6.294, 8.443], [-8.547, 0.168, 9.03], [-4.354, 7.479, 9.083], [-6.745, -3.867, 9.192], [-2.1, 3.785, 9.044], [-4.271, -0.058, 9.251], [-6.547, 3.715, 9.102], [-0.121, -0.107, 10.191], [-3.765, 5.398, 11.049], [-5.32, 1.1, 11.787], [-8.546, -1.847, 11.81], [-6.553, 4.357, 11.863], [-7.344, -5.063, 11.879], [-2.056, 2.845, 11.874], [-8.698, 1.76, 11.908], [-4.655, 8.772, 12.326], [-4.393, 3.405, 12.748], [-2.269, 9.742, 12.868], [-0.57, 1.062, 12.878], [-2.198, 5.329, 12.887], [-8.788, 4.049, 12.923], [-7.185, -0.051, 12.925], [-5.084, 6.206, 12.925], [-6.539, -2.794, 12.937], [-4.464, -0.956, 12.951], [-9.802, -0.024, 13.696], [-3.11, 1.158, 13.714], [-7.511, 6.313, 13.734], [-3.617, 7.525, 14.323], [-1.834, 3.46, 14.311], [-6.263, 3.925, 14.318], [-1.904, -1.037, 14.344], [-8.378, -2.302, 14.319], [-5.736, 1.287, 14.333], [-7.944, -5.032, 14.347], [-4.024, -2.821, 14.358], [-8.335, 2.167, 14.375], [-3.894, 4.982, 14.966], [-10.416, 3.704, 15.047], [-6.045, -1.278, 15.056], [-4.248, 2.5, 15.723], [-2.078, 8.733, 15.734], [-5.901, 6.534, 15.728], [-1.542, 1.537, 15.737], [-1.535, 5.928, 15.73], [-3.7, -0.335, 15.747], [-6.43, -3.801, 15.758], [-8.042, 0.26, 15.755], [-8.077, 4.65, 15.76], [-6.782, 2.465, 16.495], [-8.965, -3.796, 16.471], [-4.613, 8.742, 16.489], [-1.166, -0.352, 17.158], [-5.504, 4.661, 17.127], [-7.681, -1.606, 17.154], [-7.698, -6.011, 17.148], [-3.363, 6.522, 17.126], [-5.519, 0.273, 17.158], [-9.326, 2.473, 17.159], [-2.816, 3.746, 17.136], [-4.976, -2.535, 17.158], [-3.168, 1.23, 17.862], [-7.504, 6.23, 17.864], [-9.694, -0.045, 17.859], [-0.817, 2.157, 18.563], [-5.154, 7.169, 18.566], [-7.338, 0.9, 18.572], [-2.981, 9.063, 18.567], [-5.162, 2.789, 18.578], [-7.324, -3.494, 18.561], [-7.878, 3.727, 18.584], [-1.359, 4.978, 18.564], [-3.526, -1.279, 18.577], [-10.416, 3.733, 19.261], [-3.893, 4.976, 19.254], [-6.058, -1.293, 19.26], [-4.798, 0.915, 19.982], [-6.958, -5.366, 19.978], [-2.63, 7.191, 19.956], [-2.628, 2.767, 19.98], [-4.775, -3.492, 19.964], [-9.143, 1.535, 19.966], [-2.099, -0.023, 19.997], [-6.432, 4.978, 19.979], [-8.606, -1.294, 19.96], [-6.802, 2.476, 20.677], [-8.96, -3.814, 20.644], [-4.602, 8.754, 20.659]]}, "structure_relaxed_in_r2scan": {"lattice_angstrom": [[-2.173, 11.292, 0.0], [-8.692, -7.528, 0.0], [-4.512, 2.325, 38.038]], "species": ["V", "V", "V", "V", "V", "V", "V", "V", "V", "Pt", "Pt", "Pt", "V", "V", "V", "V", "V", "V", "V", "V", "V", "Pt", "Pt", "Pt", "V", "V", "V", "V", "V", "V", "V", "V", "V", "Se", "Se", "Se", "Se", "Cd", "Se", "Se", "Cd", "Cd", "Cd", "Cd", "Cd", "Se", "Se", "Se", "Se", "Se", "Se", "Se", "Cd", "Cd", "Cd", "Cd", "Cd", "Cd", "Cd", "Se", "Se", "Se", "Se", "Se", "Se", "Se", "Cd", "Cd", "Cd", "Cd", "Cd", "Cd", "Cd", "Se", "Se", "Se", "Se", "Se", "Se", "Se", "Cd", "Cd", "Cd", "Cd", "Cd", "Cd", "Cd", "Se", "Se", "Se", "Se", "Se", "Se", "Se", "Cd", "Cd", "Cd", "Cd", "Cd", "Cd", "Cd", "Se", "Se", "Se", "Se", "Se", "Se", "Se", "Cd", "Cd", "Cd", "Cd", "Cd", "Cd", "Cd", "Se", "Se", "Se", "Se", "Se", "Se", "Se", "Cd", "Cd", "Cd", "Cd", "Cd", "Cd", "Cd", "Se", "Se", "Se", "Se", "Se", "Se", "Se", "Se", "V", "V", "V", "V", "V", "V", "V", "V", "V", "Pt", "Pt", "Pt", "V", "V", "V", "V", "V", "V", "V", "V", "V", "Pt", "Pt", "Pt", "V", "V", "V", "V", "V", "V", "V", "V", "V", "Pt", "Pt", "Pt", "V", "V", "V", "V", "V", "V", "V", "V", "V", "Pt", "Pt", "Pt", "V", "V", "V", "V", "V", "V", "V", "V", "V", "Pt", "Pt", "Pt", "V", "V", "V", "V", "V", "V", "V", "V", "V", "Pt", "Pt", "Pt"], "cartesian_positions_angstrom": [[-4.847, 8.926, -16.691], [-4.277, 6.092, -16.681], [-6.438, -4.55, -16.711], [-2.109, 8.002, -16.669], [-9.178, -3.628, -16.646], [-6.947, 2.587, -16.611], [-8.611, -6.436, -16.655], [-6.435, -0.1, -16.601], [-4.349, 1.706, -16.566], [-5.194, -2.335, -16.062], [-3.0, 3.902, -16.025], [-9.564, 2.662, -15.956], [-6.126, 6.7, -15.317], [-8.257, 4.835, -15.318], [-1.687, 6.088, -15.275], [-5.559, 3.94, -15.258], [-7.746, -2.295, -15.258], [-1.773, 1.634, -15.23], [-1.242, -1.036, -15.218], [-8.332, 0.425, -15.174], [-3.865, -0.145, -15.21], [-3.772, 7.583, -14.669], [-7.969, -4.861, -14.635], [-5.891, 1.372, -14.294], [-5.766, -3.794, -13.995], [-3.592, -2.186, -13.961], [-7.869, 2.876, -14.025], [-1.36, 4.107, -13.923], [-6.137, -1.157, -13.9], [-3.607, 2.57, -13.885], [-3.967, 5.088, -13.882], [-10.208, 1.146, -13.861], [-8.597, -7.316, -13.82], [-6.716, 5.244, -13.345], [-8.894, -1.237, -13.242], [-3.69, 9.882, -12.752], [-1.578, 1.858, -12.687], [-4.153, 0.275, -12.152], [-5.113, -2.503, -12.008], [-9.292, 2.78, -12.124], [-5.46, 3.135, -11.874], [-4.024, 7.081, -11.878], [-7.37, 0.733, -11.826], [-7.462, -4.525, -11.847], [-2.871, 4.377, -11.477], [-8.563, 0.028, -9.448], [-4.354, 0.028, -9.424], [-6.519, 3.698, -9.435], [-6.663, -3.915, -9.303], [-4.368, 7.547, -9.289], [-0.051, -0.043, -9.368], [-2.175, 3.814, -9.06], [-8.752, -5.214, -8.354], [-2.117, 6.399, -8.418], [-6.502, -1.332, -8.46], [-8.778, 2.516, -8.441], [-2.177, -1.18, -8.432], [-4.402, 2.483, -8.387], [-6.55, 6.205, -8.472], [-8.692, -5.018, -5.757], [-2.173, 6.273, -5.757], [-6.519, -1.255, -5.757], [-8.692, 2.509, -5.757], [-2.173, -1.255, -5.757], [-4.346, 2.509, -5.757], [-6.519, 6.273, -5.757], [-6.519, -3.764, -4.877], [-8.692, 0.0, -4.877], [-4.346, 0.0, -4.877], [-6.519, 3.764, -4.877], [0.0, 0.0, -4.877], [-2.173, 3.764, -4.877], [-4.346, 7.528, -4.877], [-6.519, -3.764, -2.212], [-8.692, 0.0, -2.212], [-4.346, 0.0, -2.212], [-6.519, 3.764, -2.212], [0.0, 0.0, -2.212], [-2.173, 3.764, -2.212], [-4.346, 7.528, -2.212], [-8.692, -5.018, -1.332], [-2.173, 6.273, -1.332], [-6.519, -1.255, -1.332], [-8.692, 2.509, -1.332], [-2.173, -1.255, -1.332], [-4.346, 2.509, -1.332], [-6.519, 6.273, -1.332], [-8.692, -5.018, 1.332], [-2.173, 6.273, 1.332], [-6.519, -1.255, 1.332], [-8.692, 2.509, 1.332], [-2.173, -1.255, 1.332], [-4.346, 2.509, 1.332], [-6.519, 6.273, 1.332], [-6.519, -3.764, 2.212], [-8.692, 0.0, 2.212], [-4.346, 0.0, 2.212], [-6.519, 3.764, 2.212], [0.0, 0.0, 2.212], [-2.173, 3.764, 2.212], [-4.346, 7.528, 2.212], [-6.519, -3.764, 4.877], [-8.692, 0.0, 4.877], [-4.346, 0.0, 4.877], [-6.519, 3.764, 4.877], [0.0, 0.0, 4.877], [-2.173, 3.764, 4.877], [-4.346, 7.528, 4.877], [-8.692, -5.018, 5.757], [-2.173, 6.273, 5.757], [-6.519, -1.255, 5.757], [-8.692, 2.509, 5.757], [-2.173, -1.255, 5.757], [-4.346, 2.509, 5.757], [-6.519, 6.273, 5.757], [-8.776, -5.268, 8.422], [-1.977, 6.362, 8.355], [-6.461, -1.33, 8.47], [-8.833, 2.686, 8.434], [-2.084, -1.278, 8.487], [-4.305, 2.501, 8.394], [-6.569, 6.314, 8.424], [-8.507, 0.197, 9.092], [-4.298, 7.466, 9.148], [-6.711, -3.894, 9.201], [-2.07, 3.814, 9.136], [-4.266, -0.034, 9.215], [-6.525, 3.733, 9.102], [-0.232, -0.092, 10.234], [-3.744, 5.408, 11.074], [-5.324, 1.04, 11.735], [-8.518, -1.846, 11.765], [-6.557, 4.397, 11.841], [-7.328, -5.091, 11.888], [-2.052, 2.81, 11.874], [-8.768, 1.766, 11.875], [-4.687, 8.792, 12.286], [-4.416, 3.412, 12.73], [-2.275, 9.796, 12.884], [-0.57, 1.004, 12.891], [-2.157, 5.289, 12.919], [-8.82, 4.049, 12.946], [-7.203, -0.071, 12.925], [-5.104, 6.21, 12.937], [-6.552, -2.803, 12.948], [-4.514, -0.97, 12.965], [-9.802, -0.045, 13.816], [-3.112, 1.172, 13.818], [-7.525, 6.296, 13.827], [-3.643, 7.547, 14.311], [-1.816, 3.435, 14.305], [-6.291, 3.874, 14.271], [-1.936, -1.063, 14.344], [-8.39, -2.327, 14.284], [-5.764, 1.313, 14.269], [-7.961, -4.987, 14.337], [-3.999, -2.827, 14.354], [-8.313, 2.132, 14.328], [-3.908, 4.965, 14.951], [-10.406, 3.71, 15.07], [-6.063, -1.276, 15.059], [-4.26, 2.516, 15.739], [-2.105, 8.781, 15.744], [-5.864, 6.525, 15.744], [-1.504, 1.517, 15.752], [-1.578, 5.9, 15.73], [-3.738, -0.362, 15.754], [-6.441, -3.778, 15.767], [-8.031, 0.248, 15.763], [-8.104, 4.636, 15.771], [-6.793, 2.464, 16.497], [-8.972, -3.793, 16.487], [-4.632, 8.739, 16.522], [-1.181, -0.359, 17.164], [-5.518, 4.661, 17.114], [-7.705, -1.61, 17.143], [-7.707, -5.994, 17.15], [-3.38, 6.528, 17.129], [-5.537, 0.277, 17.133], [-9.335, 2.464, 17.143], [-2.821, 3.741, 17.131], [-4.99, -2.543, 17.158], [-3.188, 1.224, 17.849], [-7.509, 6.227, 17.858], [-9.701, -0.045, 17.846], [-0.828, 2.149, 18.557], [-5.163, 7.171, 18.569], [-7.348, 0.902, 18.561], [-2.982, 9.063, 18.574], [-5.166, 2.79, 18.573], [-7.327, -3.487, 18.558], [-7.896, 3.728, 18.567], [-1.376, 4.975, 18.552], [-3.552, -1.267, 18.568], [-10.428, 3.731, 19.25], [-3.911, 4.977, 19.256], [-6.072, -1.288, 19.252], [-4.813, 0.91, 19.983], [-6.973, -5.387, 19.97], [-2.644, 7.181, 19.953], [-2.639, 2.766, 19.976], [-4.8, -3.479, 19.965], [-9.152, 1.553, 19.96], [-2.101, -0.022, 19.996], [-6.44, 4.965, 19.983], [-8.614, -1.31, 19.952], [-6.816, 2.476, 20.651], [-8.972, -3.839, 20.632], [-4.614, 8.766, 20.646]]}}], "notes_on_the_results": {"notes": ["in cell 1 the two interfaces together are rich in the semiconductor's anions, as the search could choose among a face's endings and add atoms; a real contact with fewer to draw on could have another barrier", "at electron barriers under 0.16 eV the Fermi level is inside r²SCAN's own conduction band, whose electrons may hold the barrier up", "the search could add or remove atoms at the chemical potentials given, as if from a reservoir, and the interface energy includes what that gained; had the two crystals been their only source, with pure elements left over, the same cells would give 1.66 J/m², or less if those elements reacted in turn", "the calculated gap is 0.2 to 0.4 eV narrower than the measured one"]}, "run_times": ["structure search with the learned potential PET-MAD (209 atoms): 1,074 s on 16 vCPUs (Intel Xeon).", "r²SCAN relaxation in our DFT code (209 atoms): 698 s on 60 vCPUs (AMD EPYC).", "r²SCAN single point in our DFT code (209 atoms): 1,793 s on 60 vCPUs (AMD EPYC)."]}